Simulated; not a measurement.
{"formula": "Au3TiTe4", "space_group": "P-43m", "property": "optical response and colour of a metal", "method": {"name": "r²SCAN+rVV10", "program": "dft", "known_error": "In our tests on 21 metals, its reflectance near 633 nm missed the measured one by 4 percentage points in the median, but by 19 to 28 in copper, TiN and AuAl₂, and in an earlier test by 38 in VN."}, "notes": ["The spectrum is that of independent particles, without local fields or spin–orbit coupling. The free electrons' damping isn't calculated, but taken as 0.1 eV. The transitions between bands are smeared by 0.1 eV, and their lifetimes, which would smooth peaks and dips, are left out.", "A reflectance is a flat surface's at normal incidence, and the colour is that of its mirror reflection in daylight. They and ε are means over polarisations. The film is free-standing and has that mean ε, and the sunlight is AM1.5G. The sphere is far smaller than the wavelength, and a value for a range is a mean over photon energy. The dip is the lowest clear local minimum from 390 to 750 nm, and its place is only rough.", "r²SCAN+rVV10 puts the filled d bands of Au too high, so any transitions from them begin too low, in a true metal by some tenths of an eV.", "The lowest plasmon is taken as the first energy at which ε₁ rises through zero with an ε₂ under 2, or under 5 if that zero is sharp. The strongest peak of energy loss can lie far higher. Over 8 eV ε₁ often grazes zero, so the plasmon can be many eV wide, and another zero could have counted. Its energy hasn't been tested against measurement."], "values": {"unscreened_plasma_energy_of_free_electrons_eV": 2.58, "lowest_plasmon_eV": 14.56, "interband_onset_eV": null, "reflectance_percent": {"450 nm": 27, "550 nm": 36, "633 nm": 46, "650 nm": 46}, "permittivity_at_633_nm": {"ε1": 6.1, "ε2": 17}, "dip_in_reflectance": {"wavelength_nm": 480, "reflectance_percent": 25}, "interband_ε2": {"0.5 eV": 15, "0.75 eV": 4.6, "1 eV": 3.0, "1.25 eV": 1.2, "1.5 eV": 3.2, "2 eV": 16, "3 eV": 5.9, "5 eV": 5.3}, "colour_CIELAB": {"L*": 68, "a*": 6, "b*": 15, "C*": 17}, "sunlight_absorbed_by_an_opaque_piece_percent": 64, "daylight_through_a_10_nm_film_percent": 41, "absorption_of_a_small_sphere_in_water_um2_per_um3": {"400 to 700 nm": 15, "700 to 1350 nm": 3.4}, "mean_interband_ε2_from_800_to_2500_nm": 4.2}, "structure": {"cell": {"a": 6.136}, "sites": [["Au", "3c", 0, 0.5, 0.5], ["Ti", "1b", 0.5, 0.5, 0.5], ["Te", "4e", 0.241, 0.241, 0.241]], "relaxed_in": "r²SCAN+rVV10", "starting_structure": "a calculated one from the Alexandria database"}, "ground_state": {"method": "r²SCAN+rVV10", "program": "dft", "energy_above_hull_meV_per_atom": 60, "magnetic_order": "none"}, "notes_on_the_results": {"notes": ["The mean ε₁ first rises through zero at 0.87 eV, but with an ε₂ of 4.4 that is too damped to count as a plasmon. With such a loss a zero counts only if its width is under a fifth of its energy, and this one's width is 0.30 eV, which depends on the assumed damping. The lowest zero that is sharp, or has little loss, is the plasmon at 14.56 eV.", "Up to 8 eV, the mean ε₂ of the transitions between bands has local peaks of 17 at 1.9 eV, 11 at 4.0 eV, 7.8 at 5.3 eV and 8.4 at 6.8 eV. It is already over 1 at 0.3 eV, the lowest energy that is looked at, so no onset is given. A clear window, in which it stays under 1 just above the plasmon, is looked for only where the plasmon lies under 5 eV.", "Between 0.5 and 5 eV, a small sphere of it in water absorbs with its most prominent peak at 4.52 eV, where its cross-section for each volume is 62 μm² per μm³ and ε is 0.07 + 5.5i. The sphere's plasmon needs ε₁ near −3.5 and a small ε₂."]}, "run_times": {"this_property": ["r²SCAN+rVV10 single point with independent-particle optics (8 atoms, 256 k-points, 135 bands, k·p interpolation between the k-points): 57 s on 4 vCPUs (AMD EPYC)."]}}